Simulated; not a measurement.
{"formula": "BaPtTeO6", "space_group": "P312", "property": "surface energy and band edges", "of": {"face": "(0 0 0 1)", "termination": "half a plane of Ba, with 3 O at 1.83 Å beneath it as cut"}, "method": {"name": "r²SCAN on a slab, with HSE06 for the band edges that are marked so", "program": "dft", "known_error": "In our tests on ten faces, ionisation energies were on average 0.4 eV off in HSE06 and 0.8 in r²SCAN, and up to 1.1 and 1.7 too low (MgO), and seven faces' affinities 0.3 and 0.4 eV off on average, and up to 0.9 and 1.2; the surface energy is untested."}, "notes": ["The band edges are the crystal's own, and leave out the face's states in the gap.", "The cut leaves half of one plane on each side, and a face that ends in a whole plane can have very different values.", "The cut breaks 12.5 Ba–O (2.68 Å) bonds per nm², for the two new faces together.", "The slab is bare and stoichiometric. A learned potential (PET-OMat) chose its cut and starting positions, from which r²SCAN relaxed it, with its middle held. A reconstruction may have been missed.", "The remaining notes are on the crystal's structure and ground state.", "In our tests on compounds of Rh, Ir, Pd, Pt or Au with oxygen or a halogen, the gap in r²SCAN was typically 30 to 50% narrower than HSE06's, which may itself be too wide.", "With spin–orbit coupling a gap in r²SCAN is usually too narrow, so it needn't be nearer the real one than the gap without."], "structure": {"cell": {"a": 5.255, "c": 5.831}, "sites": [["Ba", "1a", 0, 0, 0], ["Pt", "1d", "1/3", "2/3", 0.5], ["Te", "1f", "2/3", "1/3", 0.5], ["O", "6l", 0.3773, 0.01, 0.6865]], "relaxed_in": "r²SCAN", "starting_structure": "a calculated one, made by putting other elements into a structure from the Materials Project or the Crystallography Open Database and relaxing it with the learned potential PET-OMat", "slab": {"atoms": 72, "thickness_A": 23.3, "surface_cell": {"a": 5.26, "b": 9.1, "gamma": 90.0}}}, "values": {"surface_energy_J_per_m2": 0.89, "ionisation_energy_eV": 3.32, "electron_affinity_eV": 0.69, "ionisation_energy_hse06_eV": 4.19, "electron_affinity_hse06_eV": 0.24, "filled_surface_states_above_valence_top_eV": 0.12, "tensile_surface_stress_averaged_over_directions_N_per_m": -0.5, "outer_atoms_move_out_from_slab_middle_A": {"Ba": -0.43}}, "ground_state": {"method": "r²SCAN", "program": "dft", "energy_above_hull_meV_per_atom": 0, "magnetic_order": "none"}, "notes_on_the_results": {"notes": ["The values leave out spin–orbit coupling, which takes the crystal's gap from 2.62 to 2.47 eV, and can move both band edges."]}, "run_times": {"this_property": ["The learned potential PET-OMat, first guess at the structure, which DFT may not use (9 atoms): 10 s on 4 vCPUs (AMD EPYC).", "The learned potential PET-OMat, screening and relaxations of candidate slabs, 4 runs (at most 128 atoms): from 2.0 min (1 face) to 11 min (13 faces) on 16 vCPUs (AMD EPYC), summing to 18 min.", "r²SCAN relaxation in a fixed cell, 8 runs (cell with vacuum): from 22 s (27 atoms, 12 k-points, 7 steps) to 3.3 min (81 atoms, 20 k-points, 8 steps) on 16 vCPUs (AMD EPYC), summing to 11 min.", "r²SCAN single point, 17 runs: from 18 s (54 atoms, 6 k-points, cell with vacuum) to 2.9 min (81 atoms, 42 k-points, cell with vacuum) on 16 vCPUs (AMD EPYC), summing to 19 min.", "r²SCAN single point, 4 runs: from 14 s (9 atoms, 84 k-points) to 34 s (27 atoms, 16 k-points, cell with vacuum) on 4 vCPUs (AMD EPYC), summing to 90 s.", "r²SCAN single point with band energies, 2 runs (cell with vacuum): 78 s (72 atoms, 12 k-points, bands at 18 k-points) and 3.8 min (81 atoms, 42 k-points, bands at 14 k-points) on 16 vCPUs (AMD EPYC).", "r²SCAN single point with band energies, 2 runs (9 atoms, bands at 1 k-point): 8 s (4×4×4 k-mesh) and 9 s (81 k-points) on 4 vCPUs (AMD EPYC).", "HSE06 single point with band energies (9 atoms, 81 k-points, bands at 2 k-points): 20 s on 16 vCPUs (AMD EPYC).", "HSE06 single point, 3 runs (cell with vacuum): from 59 s (27 atoms, 16 k-points) to 4.9 min (54 atoms, 9 k-points) on 16 vCPUs (AMD EPYC), summing to 7.7 min.", "Together these used 16 vCPU-hours.", "These runs were for 5 cuts of its faces together."]}}